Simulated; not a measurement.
{"formula": "Sr3Fe2GaO9", "space_group": "P-3m1", "property": "band gap", "method": {"name": "HSE06, without phonons or spin–orbit coupling", "program": "dft", "known_error": "In our tests HSE06 and r²SCAN disagreed on which magnets are half-metals, as on Co₂MnSi and Co₂FeSi, and we have no test of one spin's gap against measurement."}, "notes": ["HSE06 exaggerates a metal's splitting of the spins, and can make a half-metal of one that really has no such gap, or no moments.", "The calculation keeps the crystal's symmetry, so it could miss a gap that needs orbitals or charges to order, or atoms to pair.", "The remaining notes are on the crystal's structure and ground state.", "r²SCAN+U can choose the wrong magnetic order, or give one to a crystal that really has none."], "caution": "The crystal's structure or ground state is in some doubt; see the notes after the results.", "structure": {"cell": {"a": 5.437, "c": 6.669}, "sites": [["Sr", "1a", 0, 0, 0], ["Sr", "2d", "1/3", "2/3", 0.3322], ["Fe", "2d", "1/3", "2/3", 0.8307], ["Ga", "1b", 0, 0, 0.5], ["O", "3e", 0.5, 0, 0], ["O", "6i", 0.1689, 0.8311, 0.6712]], "relaxed_in": "r²SCAN+U (U = 2.5 eV on Fe)", "starting_structure": "a calculated one from the Alexandria database"}, "values": {"band_gap_eV": 0.0, "gap_of_one_spin_eV": 2.36, "sizes_of_the_largest_moments_within_atomic_spheres_μB": {"Fe": 3.27}}, "ground_state": {"method": "r²SCAN+U", "program": "dft", "energy_above_hull_meV_per_atom": 40, "band_gap_eV": 0.0, "magnetic_order": "ferromagnetic"}, "notes_on_the_results": {"notes": ["It is a half-metal in HSE06: the minority spin has a gap of 2.36 eV, with the Fermi level about 0.4 eV above the gap's lower edge.", "In r²SCAN+U it isn't a half-metal.", "The remaining notes are on the crystal's structure and ground state.", "The crystal comes out as a metal with its U, which suits insulators: a U favours moments, and an order of charges or orbitals that would open a gap can be missed."]}, "run_times": {"this_property": ["HSE06 single point with band energies, 2 runs (15 atoms, 100 k-points, bands at 5 k-points, spin-polarised): 59 to 82 s each on 16 vCPUs (AMD EPYC).", "PBEsol+U single point, 6 runs (15 atoms, 18 k-points, spin-polarised): 7 to 14 s each on 4 vCPUs (AMD EPYC), summing to 63 s.", "PBEsol+U search for the lowest filling of the orbitals (15 atoms, 18 k-points, spin-polarised, light settings): 68 s on 4 vCPUs (AMD EPYC).", "Together these used 46 vCPU-minutes."]}}